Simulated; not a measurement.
{"formula": "KTl2NpBr6", "space_group": "P2_1/c", "property": "Mössbauer parameters", "of": {"nucleus": "237Np"}, "method": {"name": "r²SCAN", "program": "dft", "known_error": "In our tests its isomer shifts missed 6 measured ones by 6 mm/s on average, of a range of 92."}, "notes": ["The parameters are for atoms at rest. They are calculated with harder PAW data than usual. Velocities are for the γ ray of 59.54 keV. They are calculated without the U, on the structure and in the magnetic order that r²SCAN+U gave. The coupling is eQVzz, for the ground level's tabulated quadrupole moment Q of +3886 mb (Stone, IAEA, INDC(NDS)-0833, 2021).", "The isomer shift is against NpAl₂, from the density at the nucleus by a straight line that is fitted to the measured shifts of 6 sites. So few sites, of which only one is in a metal, make the known error itself unsure. The one of Np(VI) was missed by 16 mm/s when it was left out of the fit. We haven't compared this nucleus's calculated couplings with measured ones.", "Spin–orbit coupling is left out, which can move the gradients at and beside Tl and Np. In our tests it moved some heavy elements' by next to nothing, and Bi's in Bi₂Se₃ by over half.", "The gradients are those of the magnetic state, whose order, uneven filling of the orbitals or slight distortion can give a site a gradient or an asymmetry that the structure's symmetry forbids.", "The remaining notes are on the crystal's structure and ground state.", "The ground state's moments on neptunium are the spins alone, without the orbital moments that spin–orbit coupling brings. The real moments on neptunium, and their order, may be quite different, or they may vanish.", "With spin–orbit coupling a gap in r²SCAN+U is usually too narrow, so it needn't be nearer the real one than the gap without.", "r²SCAN+U can choose the wrong magnetic order, or give one to a crystal that really has none."], "caution": "The crystal's structure or ground state is in some doubt; see the notes after the results.", "structure": {"cell": {"a": 7.711, "b": 8.6, "c": 13.185, "beta": 121.24}, "sites": [["K", "2a", 0, 0, 0], ["Tl", "4e", 0.1992, 0.086, 0.7343], ["Np", "2d", 0.5, 0, 0.5], ["Br", "4e", 0.1374, 0.169, 0.4495], ["Br", "4e", 0.2583, 0.7161, 0.4192], ["Br", "4e", 0.4028, 0.0614, 0.2593]], "relaxed_in": "r²SCAN+U (U = 1 eV on Np)", "starting_structure": "a calculated one from the Alexandria database"}, "values": {"sites": {"Np": {"isomer_shift_mm_per_s": 29, "quadrupole_coupling_mm_per_s": null}}}, "ground_state": {"method": "r²SCAN+U", "program": "dft", "energy_above_hull_meV_per_atom": 24, "magnetic_order": "ferromagnetic", "kind_of_order_is_decided_in_this_method": false}, "notes_on_the_results": {"notes": ["At Np the calculation gives a quadrupole coupling eQVzz of −10.33 mm/s, from Vzz = −5.28 at 46° to its shortest bond (to Br) and η = 0.37, with Vzz in 10²¹ V/m².", "No quadrupole coupling is given as a value, since the f shell may be partly filled, and this calculation can't be relied on for which of its orbitals are filled.", "No hyperfine field is given, since at Np it usually comes mostly from the 5f electrons' orbital moment, which needs spin–orbit coupling.", "The remaining notes are on the crystal's structure and ground state.", "The magnetic order is undecided, since the lowest states are too close to rank with confidence. The spins lie 7.7 Å or more apart and hardly couple, so they would be paramagnetic at all but the lowest temperatures.", "The electrons with a U may settle in several states, and this is the lowest that a search found in this cell."]}, "run_times": {"this_property": ["r²SCAN single point (20 atoms, 12 k-points, spin-polarised): 72 s on 4 vCPUs (Intel Xeon).", "r²SCAN single point (20 atoms, 60 k-points, spin-polarised): 1.9 min on 16 vCPUs (Intel Xeon).", "r²SCAN single point with electric field gradients (20 atoms, 60 k-points, spin-polarised, 800 eV cutoff): 9.1 min on 16 vCPUs (Intel Xeon).", "Together these used 3.0 vCPU-hours."]}}